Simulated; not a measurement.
{"formula": "HgTiO3", "space_group": "R-3c", "property": "Seebeck coefficient against doping and temperature", "of": {"carriers": "holes"}, "method": {"name": "Boltzmann equation at a constant relaxation time, on r²SCAN's bands with spin–orbit coupling", "program": "The DFT code and BoltzTraP2 26.3.1", "known_error": "In our only tests with gaps over 1 eV in r²SCAN, on three oxides and TiCoSb, whose gaps reach 2.2 eV, it fell short of all 14 measured coefficients, typically by a third."}, "notes": ["BoltzTraP2 interpolated the bands from 70 k-points that symmetry leaves distinct, and misses further points near the edges by about 1 meV.", "Each mass is that of one parabolic band with as many holes and the same conductivity or Seebeck coefficient.", "The values without an axis are for grains of all orientations side by side.", "While one sign of carrier conducts, the coefficient depends on how the relaxation time changes with energy, and not on its length. The second set of values has scattering in proportion to the density of states, which in doped crystals missed measurements by more, nearly always falling short, and sometimes had the wrong sign.", "Doping only moves the Fermi level in the static crystal's bands, which is crude at 10²¹ per cm³. Phonon drag and polarons are left out, and whether the crystal can be so doped or so heated isn't calculated.", "The remaining notes are on the crystal's structure and ground state.", "The measured crystal that matches it was made under high pressure, and may be only metastable at normal pressure.", "A real form can lie above another if it is made at high pressure or temperature. DFT can also misrank two forms, as r²SCAN puts rutile above anatase, and hcp Co above bcc.", "The gap in r²SCAN is typically 20 to 30% too narrow, by our tests."], "caution": "Some of these results are doubtful; see the notes after them.", "values": {"net_doping_per_cm3": [1e+18, 1e+19, 1e+20, 1e+21], "seebeck_coefficient_microvolt_per_K": {"300 K": [639, 442, 248, 97], "600 K": [741, 542, 346, 168], "900 K": [798, 600, 402, 213]}, "seebeck_coefficient_with_scattering_by_density_of_states_microvolt_per_K": {"300 K": [592, 394, 203, 45], "600 K": [674, 476, 280, 103], "900 K": [725, 528, 331, 144]}, "seebeck_coefficient_by_axis_microvolt_per_K": {"a": {"300 K": [638, 440, 247, 97], "600 K": [739, 540, 344, 166], "900 K": [792, 594, 397, 207]}, "c": {"300 K": [643, 445, 251, 97], "600 K": [746, 548, 352, 175], "900 K": [810, 612, 414, 227]}}, "conductivity_over_relaxation_time_1e18_per_ohm_m_s": {"300 K": [0.01, 0.1, 1.0, 11], "600 K": [0.01, 0.1, 1.0, 10], "900 K": [0.0096, 0.096, 0.96, 9.3]}, "conductivity_over_relaxation_time_by_axis_1e18_per_ohm_m_s": {"a": {"300 K": [0.011, 0.11, 1.1, 11], "600 K": [0.011, 0.11, 1.1, 11], "900 K": [0.01, 0.1, 1.0, 9.7]}, "c": {"300 K": [0.0083, 0.083, 0.85, 9.0], "600 K": [0.0088, 0.088, 0.88, 8.9], "900 K": [0.0086, 0.086, 0.86, 8.5]}}, "undoped_seebeck_coefficient_microvolt_per_K": {"900 K": -645}, "undoped_seebeck_coefficient_with_scattering_by_density_of_states_microvolt_per_K": {"900 K": -967}, "undoped_seebeck_coefficient_by_axis_microvolt_per_K": {"a": {"900 K": -702}, "c": {"900 K": -378}}, "undoped_conductivity_over_relaxation_time_1e18_per_ohm_m_s": {"900 K": 0.00014}, "undoped_conductivity_over_relaxation_time_by_axis_1e18_per_ohm_m_s": {"a": {"900 K": 0.00018}, "c": {"900 K": 7.5e-05}}, "undoped_carriers_of_each_sign_per_cm3": {"900 K": 2700000000000000.0}, "fermi_level_below_the_valence_band_top_eV": {"300 K": [-0.13, -0.07, 0.0, 0.12], "600 K": [-0.31, -0.19, -0.07, 0.09], "900 K": [-0.52, -0.34, -0.16, 0.04]}, "conductivity_mass_in_electron_masses": {"300 K": [2.8, 2.8, 2.8, 2.7], "600 K": [2.8, 2.8, 2.8, 2.8], "900 K": [2.9, 2.9, 2.9, 3.0]}, "seebeck_mass_in_electron_masses": {"300 K": [3.1, 3.1, 3.1, 3.5], "600 K": [3.4, 3.4, 3.4, 3.6], "900 K": [3.5, 3.5, 3.5, 3.6]}, "highest_power_factor_over_relaxation_time_1e10_W_per_m_K2_s": {"300 K": 10, "600 K": 29, "900 K": 42}, "doping_at_that_power_factor_per_cm3": {"300 K": 1e+21, "600 K": 1e+21, "900 K": 1e+21}, "seebeck_coefficient_at_that_power_factor_microvolt_per_K": {"300 K": 97, "600 K": 168, "900 K": 213}, "with_a_coefficient_of_at_least_100_microvolt_per_K": {"highest_power_factor_over_relaxation_time_1e10_W_per_m_K2_s": {"300 K": 9.8}, "doping_at_that_power_factor_per_cm3": {"300 K": 9e+20}, "seebeck_coefficient_at_that_power_factor_microvolt_per_K": {"300 K": 100}}, "gap_of_these_bands_eV": 1.75}, "structure": {"cell": {"a": 5.385, "c": 13.64}, "sites": [["Hg", "6a", 0, 0, 0.25], ["Ti", "6b", 0, 0, 0], ["O", "18e", 0.4166, 0, 0.25]], "relaxed_in": "r²SCAN", "starting_structure": "a measured one from the Crystallography Open Database"}, "ground_state": {"method": "r²SCAN", "program": "dft", "energy_above_hull_meV_per_atom": 73, "magnetic_order": "none"}, "notes_on_the_results": {"notes": ["The bands have a gap of 1.75 eV, against a gap of 1.83 eV without spin–orbit coupling.", "Within 0.3 eV of their top, the valence bands have maxima at Γ (one valley) and at Γ (one valley, 0.13 eV lower).", "The undoped values hang on the gap, and the coefficient above all on the assumption that electrons and holes have the same relaxation time. At 900 K they hold only for a perfect crystal, since a real one's defects can outnumber so few carriers. At 900 K the coefficient can be tens of μV/K off, since the sums count no state over 18 kT from the Fermi level. At 300 and 600 K the gap is too wide for the sums to give them.", "The highest power factor is sought among the dopings of 10¹⁷ to 10²¹ per cm³ that give the coefficient the carriers' own sign, and leave the Fermi level within 0.5 eV of the gap. At 300, 600 and 900 K it is still rising at one of those limits. At 300 K its coefficient is under 100 μV/K in size, so the carriers' own conduction of heat would leave a poor thermoelectric.", "The remaining notes are on the crystal's structure and ground state.", "Another structure of this formula, one built by analogy with a form of CdTiO₃, in space group R-3, lies 19 meV per atom below the crystal."]}, "run_times": {"this_property": ["r²SCAN+SOC single point with band energies, 2 runs (10 atoms, 108 k-points): 9 s (bands at 44 k-points) and 11 s (bands at 37 k-points) on 16 vCPUs (Intel Xeon).", "r²SCAN+SOC single point with band energies (10 atoms, 108 k-points, bands at 13 k-points): 19 s on 4 vCPUs (Intel Xeon).", "BoltzTraP2, band interpolation and Boltzmann transport (10 atoms, 10 bands, 70 irreducible k-points): 9 s on 4 vCPUs (Intel Xeon).", "BoltzTraP2, band interpolation and search for valleys (10 atoms, 10 bands, 70 irreducible k-points): 3 s on 4 vCPUs (Intel Xeon).", "Together these used 7.4 vCPU-minutes."]}}